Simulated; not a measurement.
{"formula": "FePO4", "space_group": "Cmcm", "property": "magnetocrystalline anisotropy and orbital moments", "method": {"name": "r²SCAN with spin–orbit coupling, in the projected form, by second variation, without the spins' canting", "program": "dft", "known_error": "On insulators with first-row d³ or high-spin d⁵ ions in our tests, it missed the measured anisotropy by up to 0.35 meV per magnetic atom. On eight of those in the DFT code, second variation missed by up to 0.13 meV, which was half of that crystal's measured value, and gave the wrong sign for one with a tiny anisotropy. r²SCAN has no unique form for spins that can tilt. On 60 random magnets with small cells, in the DFT code but with older PAW data and coarser k-meshes, the spin–orbit part in its multicollinear form, which we trust less, differed from the projected form's by a median of 21%, and had the other sign for 6."}, "notes": ["The anisotropy is for 0 K, and includes the dipolar energy. We haven't tested the orbital moments against measurements.", "An element's sites are numbered as they come in the structure.", "The remaining notes are on the crystal's structure and ground state.", "In our tests on oxides, the gap in r²SCAN with a U missed measured ones by 0.5 eV on average, and was about as often too wide as too narrow.", "r²SCAN+U can choose the wrong magnetic order, or give one to a crystal that really has none."], "caution": "Some of these results are doubtful; see the notes after them.", "values": {"anisotropy_constant_MJ_per_m3": 0.12, "anisotropy_energy_meV_per_magnetic_atom": 0.047, "easy_axis": "b", "hard_axis": "a", "direction_is_clear_of_the_known_error": false, "orbital_moments_μB": {"spins along b": {"Fe": 0.015}, "spins along c": {"Fe": 0.017}}}, "structure": {"cell": {"a": 5.233, "b": 7.805, "c": 6.363}, "sites": [["Fe", "4a", 0, 0, 0], ["P", "4c", 0, 0.3491, 0.25], ["O", "8f", 0, 0.2423, 0.0511], ["O", "8g", 0.2432, 0.4659, 0.25]], "relaxed_in": "r²SCAN+U (U = 2.5 eV on Fe)", "starting_structure": "a calculated one from the Materials Project"}, "ground_state": {"method": "r²SCAN+U", "program": "dft", "energy_above_hull_meV_per_atom": 0, "magnetic_order": "antiferromagnetic"}, "notes_on_the_results": {"notes": ["In the calculated order, spins are opposed in all of the Fe–Fe pairs at 3.18 Å. The real crystal's pattern can be another.", "Spin–orbit coupling is added to the collinear state by second variation. In r²SCAN the spin moments within atomic spheres are Fe ±3.90, O1 ±0.10 μB. This calculation leaves out the U, so its moments and gap differ from the ground state's. Without spin–orbit coupling, and on a rough k-mesh, the gap is about 1.6 eV.", "The easiest direction comes out as b. Spins along c cost 0.047 meV per magnetic atom more, and along a, the hardest, 0.054. The barrier between the first two is K = 0.116 MJ/m³, to within about 0.001 from the k-points and their smearing. K is less than semilocal functionals usually miss by in an insulator, so which direction is easier isn't settled.", "In meV per magnetic atom, the energy along c less that along b is made of −0.091 from spin–orbit coupling in second variation and +0.139 from the dipolar fields between the atoms (without a sample's shape). Half the change in each element's spin–orbit energy is Fe −0.055, P +0.000, O −0.032. That splits what two elements cause together equally between them, and would add up to the first part if second order were exact.", "Orbital moments are means over a site's atoms, projected on orthogonalised (Löwdin) atomic orbitals, in second variation, and positive where parallel to the atom's spin.", "The dipolar part is summed over the spin density of the run without spin–orbit coupling. It leaves out each atom's field on itself, taking an atom to be all the points that lie nearest to it. With touching spheres as the atoms, it would be +0.127 meV per magnetic atom, in place of +0.139.", "In its projected form, r²SCAN sees the spin density only along the direction that is being tested, so a tilt of the spins away from that direction has no exchange field. Symmetry lets the spins cant when they lie along some of these directions. The projected form leaves out the energy of that canting, which can exceed the whole anisotropy, and reverse its sign. Second variation in the multicollinear form, which includes canting but can also give an ion a false anisotropy, above all one of spin ½, would make the whole energy along c less that along b +0.053 meV per magnetic atom, in place of +0.047.", "The finest k-mesh has 720 points, with a smearing of 0.05 eV. The directions are compared by their free energies at that smearing. The PAW data and the cutoff, of 594 eV, are the defaults of the DFT code.", "The remaining notes are on the crystal's structure and ground state.", "In rougher runs, whose k-points may differ, another magnetic order has nearly the lowest one's energy, and a gap in r²SCAN+U that is about 0.3 eV narrower."]}, "run_times": {"this_property": ["r²SCAN single point (12 atoms, 90 k-points, spin-polarised): 51 s on 4 vCPUs (Intel Xeon).", "NumPy and SciPy, dipolar sum over the spin density: 21 s on 4 vCPUs (Intel Xeon).", "r²SCAN single point with force-theorem magnetic anisotropy, continued from the converged state, 2 runs (12 atoms, 90 k-points, 720-point k-mesh for the non-self-consistent bands, spin-polarised): 5.9 to 7.2 min each on 4 vCPUs (Intel Xeon).", "Together these used 57 vCPU-minutes."]}}